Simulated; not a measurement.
{"formula": "Cu3Zn(P2O7)2", "space_group": "P2_1/c", "property": "magnetic ground state among collinear orders", "method": {"name": "r²SCAN+U (U = 3 eV on Cu)", "program": "dft", "known_error": "It can choose the wrong order, or give one to a crystal that really has none, and on three antiferromagnets of divalent Cu in our tests, r²SCAN with a U made the strongest coupling 1.3 to 1.9 times the measured one. Its competing phases and elements may have used any of our builds. Put on one zero, their energies agreed within 0.13 meV per atom in nine of ten, but about one magnetic run in fifty ended in another state."}, "notes": ["The moments are spins alone, and a site's is that within a sphere whose radius is about 0.4 of its atom's shortest bond.", "A label such as Cu1 counts that element's sites, in the structure's order.", "In our tests on ten oxides and oxychlorides of divalent Cu, the gap in r²SCAN with a U missed measured ones by 0.4 eV on average, and was from 1.0 too narrow to 0.4 too wide."], "caution": "Some of these results are doubtful; see the notes after them.", "structure": {"cell": {"a": 7.083, "b": 7.815, "c": 9.255, "beta": 107.2}, "sites": [["Cu", "2a", 0, 0, 0], ["Cu", "4e", 0.1721, 0.1326, 0.5036], ["Zn", "2b", 0.5, 0, 0], ["P", "4e", 0.1165, 0.7142, 0.8015], ["P", "4e", 0.4273, 0.0402, 0.2999], ["O", "4e", 0.0104, 0.5946, 0.8787], ["O", "4e", 0.0257, 0.7104, 0.6277], ["O", "4e", 0.1499, 0.6098, 0.3742], ["O", "4e", 0.3343, 0.6404, 0.8267], ["O", "4e", 0.3457, 0.1794, 0.3788], ["O", "4e", 0.3544, 0.5134, 0.147], ["O", "4e", 0.3551, 0.0719, 0.1265]], "relaxed_in": "r²SCAN+U (U = 3 eV on Cu)", "starting_structure": "a calculated one from the Materials Project"}, "values": {"magnetic_order": "antiferromagnetic", "kind_of_order_is_decided_in_this_method": true, "net_moment_μB_per_formula_unit": 0.0, "site_moments_μB": {"Cu1": [0.75, -0.75], "Cu2": [0.77, -0.77], "O1": [0.04, -0.04], "O3": [0.04, -0.04], "O5": [0.04, -0.04], "O6": [0.04, -0.04]}, "list_of_orders": [{"order": "the ground state's order (spins opposed in all of the Cu1–Cu2 pairs at 3.12 Å, none at 4.57 Å and all of the Cu2–Cu2 pairs at 4.98 Å)", "energy_meV_per_magnetic_atom": -4.1}, {"order": "spins opposed in half of the Cu1–Cu2 pairs at 3.12 Å, half at 4.57 Å and all of the Cu2–Cu2 pairs at 4.98 Å", "energy_meV_per_magnetic_atom": -3.6}, {"order": "spins opposed in none of the Cu1–Cu2 pairs at 3.12 Å, all at 4.57 Å and all of the Cu2–Cu2 pairs at 4.98 Å", "energy_meV_per_magnetic_atom": -3.2}, {"order": "parallel spins", "energy_meV_per_magnetic_atom": 0}]}, "ground_state": {"method": "r²SCAN+U", "program": "dft", "energy_above_hull_meV_per_atom": 52}, "notes_on_the_results": {"notes": ["By their coarse meshes of k-points, the list's energies can be several meV off.", "Spins are opposed in all of the Cu1–Cu2 pairs at 3.12 Å and in none of the Cu2–Cu2 pairs at 3.19 Å.", "This is the lowest state found from 20 collinear starts. The list's distances and energies, per Cu, are from rougher runs with fewer k-points, on the structure relaxed from parallel spins. With the full k-points, and relaxed only where that promised a gain, this state lies 4.1 meV per Cu below parallel spins. Relaxing this order promised next to no gain, so its structure is the one to which the parallel start relaxed. In rougher runs, whose k-points may differ, another magnetic order lies only 2.7 meV per Cu above the one that is given, and has a gap in r²SCAN+U that is about 0.4 eV narrower. The list leaves out further states, from −3.0 up.", "The electrons with a U may settle in several states, and this is the lowest that a search found in this cell."]}}